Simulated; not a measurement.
{"formula": "Fe5(TeO3)6Cl2", "space_group": "P1", "property": "electric field gradients and quadrupole couplings", "method": {"name": "r²SCAN+U+rVV10 (U = 2.5 eV on Fe)", "program": "dft", "known_error": "In our tests on 74 crystals, none a known magnet or with a U, 83 quadrupole couplings lay typically 10% from the measured ones, but small ones can be far off, and in four salts with nearly degenerate d orbitals Fe's Mössbauer splittings were mostly 1.6 to 3 times too large."}, "notes": ["The gradients are for atoms at rest. Vzz is the tensor's principal value of largest size. A coupling is the size of eQVzz/h, for the isotope's tabulated quadrupole moment Q (Stone, IAEA, INDC(NDS)-0833, 2021). A site's number counts its element's sites in the structure's order.", "Spin–orbit coupling is left out, which can move the gradients at and beside Te. In our tests it moved some heavy elements' by next to nothing, and Bi's in Bi₂Se₃ by over half.", "The gradients are those of the magnetic state, whose order, uneven filling of the orbitals or slight distortion can give a site a gradient or an asymmetry that the structure's symmetry forbids. Where it makes a site's atoms differ, the largest is given. An NQR line leaves out the hyperfine field of that order, which would split it.", "The remaining notes are on the crystal's structure and ground state.", "In our tests on oxides, the gap in r²SCAN with a U missed measured ones by 0.5 eV on average, and was about as often too wide as too narrow.", "r²SCAN+U+rVV10 can choose the wrong magnetic order, or give one to a crystal that really has none.", "With a U, an order of the d orbitals can distort a crystal far more than it really does."], "caution": "Some of these results are doubtful; see the notes after them.", "values": {"sites": {"Fe1": {"Vzz_1e21_V_per_m2": 20.6, "asymmetry": 0.03}, "Fe2": {"Vzz_1e21_V_per_m2": 4.33, "asymmetry": 0.95}, "Fe3": {"Vzz_1e21_V_per_m2": 3.68, "asymmetry": 0.9}, "Fe4": {"Vzz_1e21_V_per_m2": -5.06, "asymmetry": 0.66}, "Fe5": {"Vzz_1e21_V_per_m2": 2.78, "asymmetry": 0.6}, "Te1": {"Vzz_1e21_V_per_m2": -44.9, "asymmetry": 0.15}, "Te2": {"Vzz_1e21_V_per_m2": -45.2, "asymmetry": 0.34}, "Te3": {"Vzz_1e21_V_per_m2": -49.3, "asymmetry": 0.25}, "Te4": {"Vzz_1e21_V_per_m2": -47.1, "asymmetry": 0.05}, "Te5": {"Vzz_1e21_V_per_m2": -43.4, "asymmetry": 0.23}, "Te6": {"Vzz_1e21_V_per_m2": -44.8, "asymmetry": 0.11}, "Cl1": {"Vzz_1e21_V_per_m2": -5.62, "asymmetry": 0.98, "isotope": "35Cl", "quadrupole_coupling_size_MHz": 11.1, "highest_NQR_line_MHz": 6.38}, "Cl2": {"Vzz_1e21_V_per_m2": -5.2, "asymmetry": 0.73, "Vzz_axis": "along c", "isotope": "35Cl", "quadrupole_coupling_size_MHz": 10.3, "highest_NQR_line_MHz": 5.57}, "O1": {"Vzz_1e21_V_per_m2": 11.7, "asymmetry": 0.46, "isotope": "17O", "quadrupole_coupling_size_MHz": 7.25, "highest_NQR_line_MHz": 2.09}, "O2": {"Vzz_1e21_V_per_m2": 9.64, "asymmetry": 0.52, "isotope": "17O", "quadrupole_coupling_size_MHz": 5.97, "highest_NQR_line_MHz": 1.71}, "O3": {"Vzz_1e21_V_per_m2": 10.3, "asymmetry": 0.58, "isotope": "17O", "quadrupole_coupling_size_MHz": 6.38, "highest_NQR_line_MHz": 1.81}, "O4": {"Vzz_1e21_V_per_m2": 10.8, "asymmetry": 0.55, "isotope": "17O", "quadrupole_coupling_size_MHz": 6.67, "highest_NQR_line_MHz": 1.9}, "O5": {"Vzz_1e21_V_per_m2": 9.53, "asymmetry": 0.71, "isotope": "17O", "quadrupole_coupling_size_MHz": 5.9, "highest_NQR_line_MHz": 1.64}, "O6": {"Vzz_1e21_V_per_m2": 11.5, "asymmetry": 0.64, "isotope": "17O", "quadrupole_coupling_size_MHz": 7.11, "highest_NQR_line_MHz": 2.0}, "O7": {"Vzz_1e21_V_per_m2": 9.82, "asymmetry": 0.78, "isotope": "17O", "quadrupole_coupling_size_MHz": 6.08, "highest_NQR_line_MHz": 1.67}, "O8": {"Vzz_1e21_V_per_m2": 10.7, "asymmetry": 0.68, "isotope": "17O", "quadrupole_coupling_size_MHz": 6.62, "highest_NQR_line_MHz": 1.85}, "O9": {"Vzz_1e21_V_per_m2": 9.88, "asymmetry": 0.66, "isotope": "17O", "quadrupole_coupling_size_MHz": 6.12, "highest_NQR_line_MHz": 1.71}, "O10": {"Vzz_1e21_V_per_m2": 10.1, "asymmetry": 0.63, "isotope": "17O", "quadrupole_coupling_size_MHz": 6.23, "highest_NQR_line_MHz": 1.75}, "O11": {"Vzz_1e21_V_per_m2": 10.7, "asymmetry": 0.58, "isotope": "17O", "quadrupole_coupling_size_MHz": 6.65, "highest_NQR_line_MHz": 1.89}, "O12": {"Vzz_1e21_V_per_m2": 10.1, "asymmetry": 0.58, "isotope": "17O", "quadrupole_coupling_size_MHz": 6.23, "highest_NQR_line_MHz": 1.77}, "O13": {"Vzz_1e21_V_per_m2": 11.8, "asymmetry": 0.57, "isotope": "17O", "quadrupole_coupling_size_MHz": 7.32, "highest_NQR_line_MHz": 2.08}, "O14": {"Vzz_1e21_V_per_m2": 8.78, "asymmetry": 0.96, "isotope": "17O", "quadrupole_coupling_size_MHz": 5.44, "highest_NQR_line_MHz": 1.45}, "O15": {"Vzz_1e21_V_per_m2": 10.6, "asymmetry": 0.63, "isotope": "17O", "quadrupole_coupling_size_MHz": 6.57, "highest_NQR_line_MHz": 1.85}, "O16": {"Vzz_1e21_V_per_m2": 10.4, "asymmetry": 0.56, "isotope": "17O", "quadrupole_coupling_size_MHz": 6.43, "highest_NQR_line_MHz": 1.83}, "O17": {"Vzz_1e21_V_per_m2": 10.2, "asymmetry": 0.43, "isotope": "17O", "quadrupole_coupling_size_MHz": 6.34, "highest_NQR_line_MHz": 1.84}, "O18": {"Vzz_1e21_V_per_m2": 11.6, "asymmetry": 0.58, "isotope": "17O", "quadrupole_coupling_size_MHz": 7.21, "highest_NQR_line_MHz": 2.04}}}, "structure": {"cell": {"a": 4.889, "b": 9.255, "c": 10.249, "alpha": 75.31, "beta": 89.42, "gamma": 75.11}, "sites": [["Fe", "1a", 0, 0, 0], ["Fe", "1a", 0.0467, 0.8217, 0.5942], ["Fe", "1a", 0.232, 0.4943, 0.7542], ["Fe", "1a", 0.5211, 0.907, 0.292], ["Fe", "1a", 0.8241, 0.3197, 0.8476], ["Te", "1a", 0.1259, 0.6714, 0.1814], ["Te", "1a", 0.3488, 0.2607, 0.1015], ["Te", "1a", 0.4468, 0.1081, 0.7219], ["Te", "1a", 0.6036, 0.7175, 0.8702], ["Te", "1a", 0.6976, 0.563, 0.4963], ["Te", "1a", 0.918, 0.1413, 0.4082], ["Cl", "1a", 0.2627, 0.3536, 0.4282], ["Cl", "1a", 0.7704, 0.4596, 0.1692], ["O", "1a", 0.0694, 0.2067, 0.0128], ["O", "1a", 0.1067, 0.0288, 0.5782], ["O", "1a", 0.162, 0.2936, 0.7399], ["O", "1a", 0.2141, 0.0889, 0.2966], ["O", "1a", 0.266, 0.8493, 0.1711], ["O", "1a", 0.3151, 0.9698, 0.8602], ["O", "1a", 0.3181, 0.6957, 0.7477], ["O", "1a", 0.4159, 0.7573, 0.4664], ["O", "1a", 0.4578, 0.38, 0.9321], ["O", "1a", 0.5909, 0.4442, 0.6639], ["O", "1a", 0.628, 0.0656, 0.1301], ["O", "1a", 0.7255, 0.1318, 0.8373], ["O", "1a", 0.7439, 0.8494, 0.7279], ["O", "1a", 0.7914, 0.9563, 0.4249], ["O", "1a", 0.8332, 0.7274, 0.2957], ["O", "1a", 0.8854, 0.5308, 0.8523], ["O", "1a", 0.9415, 0.7799, 0.0112], ["O", "1a", 0.9816, 0.621, 0.5826]], "relaxed_in": "r²SCAN+U+rVV10 (U = 2.5 eV on Fe)", "starting_structure": "a calculated one from the Materials Project"}, "ground_state": {"method": "r²SCAN+U+rVV10", "program": "dft", "energy_above_hull_meV_per_atom": 6, "magnetic_order": "ferrimagnetic"}, "notes_on_the_results": {"notes": ["By Löwdin's projections, Cl1's p orbital along the axis of Vzz holds 1.92 electrons, and the two across it 1.84 each on average; Cl2's p orbital along the axis of Vzz holds 1.92 electrons, and the two across it 1.84 each on average. These counts move charge from anions to cations, so they compare only between sites with like neighbours, and to about 0.03 electron. In our tests an imbalance of under 0.2 electron followed the gradient poorly.", "Where the asymmetry is near 1, Vzz's sign and axis say little.", "The remaining notes are on the crystal's structure and ground state.", "The crystal's relaxation began in space group P-1 with 31 atoms in the primitive cell, and didn't keep that symmetry.", "The electrons with a U may settle in several states, and this is the lowest that a search found in this cell."]}, "run_times": {"this_property": ["r²SCAN+U+rVV10 single point with electric field gradients (31 atoms, 96 k-points, spin-polarised): 2.8 min on 16 vCPUs (AMD EPYC).", "r²SCAN+U+rVV10 single point (31 atoms, 96 k-points, spin-polarised): 3.1 min on 16 vCPUs (AMD EPYC).", "Together these used 94 vCPU-minutes."]}}